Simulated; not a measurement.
{"step": "Ti(N(CH3)2)2Cl2* → Ti(N(CH3)2)2Cl* + Cl*", "covered_by": "CH3*, 10 in the cell, or 7.3 a nm²", "face": "γ-TiAl(110)", "about": "Part of a network of reactions for the thermal atomic layer deposition of TiAl on itself. The slab was cut from the crystal at rev-vdW-DF2's lattice (a = 2.808, c = 4.064 Å), and is 8.4 Å thick, with its lowest 57% of atoms held and Al outermost. Its indices are those of the usual four-atom cell, whose a is √2 times that one. In rev-vdW-DF2 it had the lowest surface energy, by only 1 to 3%, of 8 endings of 5 low-index faces that aren't polar, each in its smallest cell, at chemical potentials midway between those of the film's equilibria with its two neighbouring solids. In rev-vdW-DF2's tests of this slab with Cl, CO and an adatom, a finer k-mesh than the energies' moved an energy of adsorption by up to 0.02 eV (1.3%), a wider cell (where the site was the same) by 0.02 eV (1.4%), and more held layers by 0.09 eV (6.0%), where the percentages are of those energies' mean size. The film is taken to be this form of the crystal, though it may grow in another, or be amorphous. The clean slab has no moment in rev-vdW-DF2, but r²SCAN+rVV10 has a magnetic state that is 5 meV an atom lower, which isn't used.", "method": "Plane-wave PAW DFT in our DFT code. rev-vdW-DF2 made the structures and vibrations, from starts that learned potentials proposed, and r²SCAN+rVV10, optB88-vdW and RPBE are single points on those structures. optB88-vdW is close kin to rev-vdW-DF2, so their agreement shows little. RPBE has no dispersion, so it binds large fragments too weakly, to the slab and to each other. A star marks what is adsorbed. Energies are electronic, with no zero-point energy unless they say so. PET-MAD ran with D3 dispersion. The slab is Al48Ti36, with its lowest 48 atoms held, in a cell of 1.37 nm² by 30 Å, with a dipole correction. Its k-mesh is 2×2 shifted for structures and 3×3 for energies, which are extrapolated from a Gaussian smearing of 0.2 eV. Each energy had a search for lower electronic states. rev-vdW-DF2's also tested for a magnet, and the other methods have spin only where it found one. In a bond or a structure the slab's atoms are marked (s) and the layer's (l), and z is from the slab's highest atom under the layer alone. Atoms count as bonded within 1.22 times the sum of their covalent radii plus 0.1 Å, and hollows of different stacking aren't told apart. Wavenumbers are with the slab held still, so by the reduced mass the stretch of a bond to one of its atoms is too low, by up to about half where that atom is much the lighter. The layer is held still too, so the stretch of a heavy atom's bond to one of its light atoms can be several times too low. The layer's copies are spectators, and whatever the equation names is added to them. Every structure has that same count, which stay whole on the slab but are arranged anew, and its energy is taken against the layer alone, as its own search arranged it, which needn't be the lowest way. What is added can squeeze the spectators into the rest of a small cell, which can cost more than on a wide face at this coverage. Only a metal atom that is added, bare or in a complex, may bond to spectators, and not if one of its ligands is their like. Any other bond to one counts as another species, and so as another step. Whether such a layer would form, or last at a process's temperature, isn't tested here. Each reactant and product is at its lowest found, in a cell of its own with the whole layer. But Ti(N(CH3)2)2Cl2* was sought by landing the free molecule, so a lower form may lie behind a barrier. A path may pass through such a form, and the values still count from the given one.", "the_layer_alone_in_rev-vdW-DF2": {"copies_by_their_bonds": {"C to 1 Al": 8, "C to 1 Al and 2 Ti; H to 1 Ti (×2)": 2}, "it_rebuilds_the_face": "It moves atoms of the slab by up to about 1.2 Å."}, "search": "The learned potential PET-MAD began 18 scans and 40 guesses with the bonds half made, tried tops in 96 further arrangements of the spectators, and refined the lowest. Another search began from a low pose of Ti(N(CH3)2)2Cl2* that DFT had relaxed. DFT tried only the lowest few paths, and a lower one may exist. Moves between sites, of the spectators too, are taken to be faster than the step.", "known_errors": ["Against 15 barriers of small molecules on Ru, Rh, Ir and NiAl, derived from measurements (three are those of functionals that match molecular beams, one of them RPBE), the mean absolute error was 0.41 eV (46% of the mean size) in rev-vdW-DF2, 0.50 (55%) in r²SCAN+rVV10, 0.35 (39%) in optB88-vdW and 0.16 (18%) in RPBE. On average rev-vdW-DF2 put the 7 from the gas 0.56 eV (77%) too low, the 5 splittings on the surface 0.29 eV (31%) too low and the 3 recombinations 0.28 eV (22%) too high. In rev-vdW-DF2, 29 differences between them of over 0.2 eV (0.87 on average) were 58% off, and 86% had the right sign. So rev-vdW-DF2 missed our pass mark (0.2 eV and 25%, with differences under 50% off and 85% right in sign). RPBE met it. Trends between faces are barely tested. No measured case had a halogen, a precursor or a large ligand, or was on Mo or a silicide.", "In all 26 whole reactions that were checked against tabulated enthalpies (of metal halides, carbonyls and RuO₄), all four methods put the way from the gaseous precursor to the film too far uphill, by a mean 1.6 to 1.9 eV a molecule (47% to 57% of the mean size). Their spread doesn't show this error, and how it's shared among the steps is unknown.", "That check is of clean faces. Among spectators only two values were checked, water's binding among O on Ru and CO's barrier to burning among O on Rh (with 0.44 of a layer, against the measured 0.5), and the mean absolute error was 0.18 eV (20% of the mean size) in rev-vdW-DF2, 0.33 (37%) in r²SCAN+rVV10, 0.18 (21%) in optB88-vdW and 0.27 (30%) in RPBE. These are too few for a pass.", "A lower arrangement may exist. A fragment that is no step's reactant has seldom had such a start.", "Of 161 random states and tops on covered faces, a search twice as long from another seed found one lower by over 0.1 eV for 29 (18%), by 1.12 eV at most, and only a higher one for 25. It found one for 1 of the 2 that had none.", "In 14 random cases with no spin in the narrower cells, VASP's r²SCAN+rVV10 gave the saddles' heights over their two ends within 0.008 eV of this program's on average (1.0% of their mean size), and 0.04 eV at worst."], "outcome": "The top is a saddle that was converged on DFT's forces, with a negative curvature along its mode. DFT relaxations from its two sides gave the structures before and after it. Those could stop at 0.05 eV/Å, so either may be a shelf and no true minimum.", "top_above_the_reactants_eV": {"covered": {"rev-vdW-DF2": 0.68, "r²SCAN+rVV10": 0.5, "optB88-vdW": 0.81, "RPBE": 1.43, "range": "0.93 eV, 109% of their mean size (0.31 eV without RPBE)"}, "clean": {"rev-vdW-DF2": 0.56, "r²SCAN+rVV10": 0.64, "optB88-vdW": 0.56, "RPBE": 0.47}}, "top_above_the_free_molecule_eV": {"covered": {"rev-vdW-DF2": 0.21, "r²SCAN+rVV10": -0.02, "optB88-vdW": 0.16, "RPBE": 1.91, "range": "1.93 eV, 336% of their mean size (0.23 eV without RPBE)", "signs": "too near zero to tell"}, "clean": {"rev-vdW-DF2": -1.76, "r²SCAN+rVV10": -1.87, "optB88-vdW": -1.84, "RPBE": 0.04}}, "rise_of_the_top_from_the_clean_face_eV": {"rev-vdW-DF2": 1.98, "r²SCAN+rVV10": 1.85, "optB88-vdW": 2.0, "RPBE": 1.87, "range": "0.15 eV, 8% of their mean size (0.15 eV without RPBE)", "signs": "agree"}, "rates": {"about": "By transition-state theory, at kT/h over the highest in free energy of the top and the two sides, with no tunnelling, diffusion or count of equivalent paths. Where two fragments meet, a constant is per site, and is to be multiplied by both coverages. The adsorbate's atoms vibrate harmonically on a rigid slab, with imaginary modes and those under 50 cm⁻¹ raised to that, which understates the entropy of what is loosely bound. They leave out the layer's own vibrations and the entropy of its arrangements. The products apart have no energy here, so no rise to them is counted.", "°C": [200, 300, 400], "forward": {"rev-vdW-DF2_zero_point_change_to_the_top_eV": 0.01, "rev-vdW-DF2_prefactor_over_the_top_at_300_°C_per_s": "3.6e+11", "log10_rate_constant_per_s": {"rev-vdW-DF2": [4.3, 5.6, 6.5], "r²SCAN+rVV10": [6.2, 7.1, 7.8], "optB88-vdW": [2.8, 4.3, 5.4], "RPBE": [-3.8, -1.1, 0.8], "range": [10.0, 8.2, 7.0], "range_without_RPBE": [3.4, 2.8, 2.4]}}, "from_the_gas": {"about": "Of an ideal gas that is trapped at every collision, and then either leaves or takes this step, on 15 sites a nm². It assumes a free way to where the path begins, which may be a ready hole in the layer, so the real chance may be orders of magnitude lower.", "collisions_per_site_and_s_at_10_Pa": [5600.0, 5100.0, 4700.0], "log10_chance_per_collision_if_the_way_in_is_free": {"rev-vdW-DF2": [-9.5, -8.9, -8.4], "r²SCAN+rVV10": [-7.0, -6.8, -6.6], "optB88-vdW": [-8.8, -8.3, -8.0], "RPBE": [-27.5, -23.7, -21.1], "range": [20.5, 16.9, 14.5], "range_without_RPBE": [2.5, 2.1, 1.8]}}}, "in_rev-vdW-DF2": {"apart": {"Ti(N(CH3)2)2Cl2*": "it lies clear of the slab"}, "along_the_path": {"before": {"eV_against_the_top_on_the_structures_mesh": -0.3, "parting_Ti1–Cl21_Å": 2.42, "bonded": "Cl to 1 Al"}, "top": {"eV_against_the_top_on_the_structures_mesh": 0.0, "parting_Ti1–Cl21_Å": 3.24, "bonded": "Cl to 1 Al; Ti to a spectator's C"}, "after": {"eV_against_the_top_on_the_structures_mesh": -0.1, "parting_Ti1–Cl21_Å": 4.07, "bonded": "Cl to 1 Al; Ti to a spectator's C"}}, "at_the_top": {"bonds_to_the_slab_Å": {"Cl21–Al(s)": [2.3]}, "own_bonds_Å": {"Ti1–N6": 1.87, "C2–N6": 1.46, "N6–C7": 1.46, "Ti1–N15": 1.86, "C11–N15": 1.45, "N15–C16": 1.46, "Ti1–Cl20": 2.25}, "bader_charge_e": "not given, as its basins were doubtful", "work_function_eV": {"the_layer_alone": 4.65, "with_it": 3.84}, "wavenumbers_cm-1": "14i 34 44 61 72 75 85 87 110 121 132 145 157 171 178 188 200 226 254 275 304 316 337 360 417 573 597 925 937 1036 1043 1049 1051 1097 1103 1122 1146 1239 1245 1385 1391 1401 1409 1413 1423 1432 1434 1438 1444 1455 1459 2876 2894 2897 2899 2936 2936 2948 2950 2951 3004 3041 3050", "to_the_nearest_spectators_Å": ["Ti1–C(l) 2.38", "H17–H(l) 2.19", "H18–H(l) 2.25", "H5–H(l) 2.30"], "structure_Å": "Ti1 0.00 0.00 3.87; C2 -0.25 2.75 4.66; H3 -1.06 2.63 3.92; H4 -0.70 3.06 5.62; H5 0.40 3.57 4.30; N6 0.51 1.52 4.83; C7 1.63 1.68 5.75; H8 2.17 0.74 5.87; H9 2.32 2.46 5.38; H10 1.26 2.01 6.74; C11 -2.86 0.49 4.88; H12 -3.72 0.81 4.27; H13 -3.23 -0.21 5.65; H14 -2.45 1.37 5.39; N15 -1.85 -0.15 4.07; C16 -2.28 -1.37 3.41; H17 -1.44 -1.86 2.89; H18 -3.07 -1.17 2.66; H19 -2.67 -2.10 4.15; Cl20 0.92 -1.64 5.10; Cl21 1.07 -2.26 1.81; Al(s) 1.05 -2.04 -0.48; C(l) 0.35 0.78 1.65; H(l) -1.26 -3.94 2.23; H(l) -5.11 -0.25 2.48; H(l) 0.26 3.86 2.03"}}, "notes": ["Ti(N(CH3)2)2Cl2* is bound differently on the clean face (Ti to 4 Al and 1 Ti; N to 1 Al (×2); Cl to 1 Al (×2)), so the two faces' values are of unlike states.", "The two faces' tops are bound in unlike ways, so their difference includes a change of path.", "In RPBE the reactant lies above the free molecule at this structure, so barriers and rates from that state mean little there."], "doubts": ["The barrier to getting through the layer from the gas has no estimate here, and may be what limits this step.", "Some of these results are doubtful; see the notes after them."], "notes_on_the_results": {"doubts": ["Ti(N(CH3)2)2Cl2*, with the layer, moves an atom of the slab by about 1.62 Å, so it doesn't simply lie on the face as that was cut.", "In rev-vdW-DF2 1 of 6 starts of Ti(N(CH3)2)2Cl2* didn't stay as they were. The lowest of those bonded to a spectator, or changed or pushed off one, 0.16 eV above the given state.", "The top, with the layer, moves an atom of the slab by about 1.6 Å, so it doesn't simply lie on the face as that was cut.", "The top is taken against the reactant's rearranged layer too."]}, "run_times": ["a search for a fragment's layers with the learned potential PET-MAD (172 atoms): 9,040 s on 16 vCPUs (AMD EPYC).", "anneals by molecular dynamics, and relaxations with a learned potential, and not DFT (124 atoms): 92 s on one shared H100.", "relaxations with a learned potential, and not DFT (124 atoms): 2 s on one shared H100.", "rev-vdW-DF2 relaxation of a slab in our DFT code, 5 runs (124 atoms): 232 to 389 s each on 16 vCPUs (AMD EPYC, Intel Xeon).", "rev-vdW-DF2 single point on a slab in our DFT code, with a search for lower electronic states, 6 runs (124 to 145 atoms): 28 to 1,204 s each on 16 vCPUs (AMD EPYC, Intel Xeon).", "a search for a fragment's poses with the learned potential PET-MAD (105 atoms): 1,780 s on 16 vCPUs (AMD EPYC).", "a search for a step's saddles with the learned potential PET-MAD, 3 runs (105 to 145 atoms): 1,426 to 3,996 s each on 16 vCPUs (AMD EPYC, Intel Xeon).", "a search for a fragment's poses among spectators with the learned potential PET-MAD (145 atoms): 2,433 s on 16 vCPUs (AMD EPYC).", "rev-vdW-DF2 search for a saddle and its ends in our DFT code, with the learned potential PET-MAD choosing the steps, 2 runs (145 atoms): 2,146 to 7,767 s each on 16 vCPUs (Intel Xeon).", "r²SCAN+rVV10 single point on a slab in our DFT code, with a search for lower electronic states, 3 runs (124 to 145 atoms): 267 to 492 s each on 16 vCPUs (Intel Xeon).", "optB88-vdW single point on a slab in our DFT code, with a search for lower electronic states, 3 runs (124 to 145 atoms): 99 to 159 s each on 16 vCPUs (Intel Xeon).", "RPBE single point on a slab in our DFT code, with a search for lower electronic states, 3 runs (124 to 145 atoms): 52 to 105 s each on 16 vCPUs (AMD EPYC, Intel Xeon).", "rev-vdW-DF2 force constants of an adsorbate by finite differences in our DFT code, 4 runs (145 atoms): 804 to 968 s each on 16 vCPUs (Intel Xeon)."]}